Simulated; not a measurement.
{"formula": "CaZrAs", "space_group": "P4/nmm", "property": "relaxed structure and formation energy", "method": {"name": "r²SCAN", "program": "dft", "known_error": "On compounds other than oxides and halides in our tests, it missed measured formation enthalpies by 0.06 eV per atom and volumes by 1.6% on average. Its competing phases and elements may have used any of our builds. Put on one zero, their energies agreed within 0.13 meV per atom in nine of ten, but about one magnetic run in fifty ended in another state."}, "notes": ["A learned potential took the relaxation's first steps, and DFT finished it. No distortion of lower symmetry was looked for, except any that an order of spins or orbitals brings, so the crystal may be unstable against one.", "The hull is built from a list of measured and predicted phases of these elements, in the same method. Most of those were relaxed by a learned potential and then loosely by DFT, which in a few left the potential's cell as it was.", "In our tests the cohesive energies of 22 transition metals missed by 0.4 eV per atom on average, and a compound carries its elements' errors in proportion.", "The states at the Fermi level are averaged over about 0.1 eV.", "Our list of phases has no other structure of this formula, so none was compared."], "structure": {"origin_choice": 2, "cell": {"a": 4.2, "c": 7.944}, "sites": [["Ca", "2c", 0.25, 0.25, 0.3492], ["Zr", "2a", 0.75, 0.25, 0], ["As", "2c", 0.25, 0.25, 0.7442]], "relaxed_in": "r²SCAN", "before_relaxation": {"source": "a calculated one from the Alexandria database", "space_group": "P4/nmm", "origin_choice": 2, "cell": {"a": 4.224, "c": 7.958}, "sites": [["Ca", "2c", 0.25, 0.25, 0.3491], ["Zr", "2a", 0.75, 0.25, 0], ["As", "2c", 0.25, 0.25, 0.7461]]}}, "values": {"formation_energy_eV_per_atom": -1.068, "energy_above_hull_meV_per_atom": 67, "cohesive_energy_eV_per_atom": 4.62, "band_gap_eV": 0.0, "states_at_fermi_level_per_eV_per_atom": 0.24, "unenhanced_sommerfeld_coefficient_mJ_per_K2_per_mol_of_atoms": 0.56, "density_g_per_cm3": 4.89, "volume_Å3_per_atom": 23.36, "magnetic_order": "none", "dimensions_of_bonding": 3, "is_polar": false, "nearest_neighbours_Å": {"Zr–As": 2.92, "Ca–As": 3.06}, "neighbours": {"Ca": "5 As (4 at 3.06 and 1 at 3.14 Å) and 4 Zr at 3.48 Å", "Zr": "4 As at 2.92 Å, 4 Zr at 2.97 Å and 4 Ca at 3.48 Å [ZrAs₄ tetrahedron, angles 92 to 119°]", "As": "4 Zr at 2.92 Å and 5 Ca (4 at 3.06 and 1 at 3.14 Å)"}, "shortest_distances_of_other_pairs_Å": {"Ca–Ca": 3.82}, "lowest_mixture_of_other_formulas": [{"formula": "Ca3As2", "space_group": "Pnma", "share_of_atoms": 0.556, "formation_energy_eV_per_atom": -1.376, "structure_is_from": "our own calculations"}, {"formula": "Zr3As", "space_group": "P4_2/n", "share_of_atoms": 0.444, "formation_energy_eV_per_atom": -0.834, "structure_is_from": "the Materials Project"}], "energy_above_that_mixture_meV_per_atom": 67}, "notes_on_the_results": {"notes": ["Through its 5 As, Ca shares edges with 8 Ca and 4 Zr, and corners with 4 Ca (Ca–As–Ca 152°) and 12 Zr. Through its 4 As, Zr shares edges with 4 Ca and 4 Zr, and corners with 12 Ca and 4 Zr (Zr–As–Zr 92°).", "The formation energy is relative to fcc Ca, ω-Zr (lower in r²SCAN than its usual form) and black As (not its usual form).", "No lower state came from starting with parallel or opposed spins. The first, coarse run had moments, which died in the relaxation.", "Its electrons could fill whole bands, but these overlap the next by at least 1.52 eV."]}, "run_times": {"relaxation_and_ground_state": ["The learned potential PET-MAD, first guess at the structure, which DFT may not use (6 atoms): 14 s on 4 vCPUs (AMD EPYC).", "r²SCAN single point, 11 runs: from 5 s (6 atoms, 288 k-points, light settings) to 19 s (12 atoms, 144 k-points, spin-polarised, light settings) on 4 vCPUs (AMD EPYC), summing to 1.9 min.", "r²SCAN single point, 2 runs (12 atoms, spin-polarised, light settings): 7 s (147 k-points) and 9 s (144 k-points) on 16 vCPUs (AMD EPYC).", "r²SCAN relaxation, 2 runs (6 atoms, 294 k-points, spin-polarised, 5 steps): 8 to 13 s each on 16 vCPUs (AMD EPYC).", "r²SCAN single point with band energies (6 atoms, 300 k-points, bands at 160 k-points): 12 s on 4 vCPUs (AMD EPYC).", "Together these used 19 vCPU-minutes."]}}